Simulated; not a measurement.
{"material": "amorphous SiO₂/largely crystalline HfO₂ with an oxide layer of 75% La and 25% Sn", "family": "dipole layers between amorphous silica and largely crystalline hafnia", "design": {"dopant": "Sn", "codopant": "La", "share": 75}, "added_cations_1e14_per_cm2": {"La": 5.44, "Sn": 1.81}, "method": "Learned potentials made this structure. NEP89 quenched the two films, and PET-MAD relaxed them, and then, with every mass set to 25 u, melted the middle of the stack at 5000 K, held it at 3200 K for 4.5 ps, cooled it to 1400 K in 9 ps and then to 100 K, and relaxed it. r²SCAN at 500 eV (PAW, Γ point, dipole correction) then relaxed it for up to 12 steps, towards 0.12 eV/Å. Atoms tagged 0 stayed where the potentials put them, and those tagged 2 moved as one body. The undoped stacks' and crystalline oxides' values were calculated beforehand in the DFT code, with the same PAW files. A threshold shift is the vacuum step of a blank, which is the same stack with a layer of HfO₂, less this stack's.", "check_against_measurements": "This method missed its check: for six elements, differences between mean shifts were 0.32 V off, where 0.25 was allowed and predicting no change gives 0.44. That supports a large change's direction, and not its size. The other quantities are unchecked. No measured shift was compared for Sn.", "limits": "There is no silicon channel, gate metal or fixed charge, and the layer was put at the interface by hand. The potentials have no explicit long-range electrostatics. PET-MAD's energies favour large dipoles more than r²SCAN's do, so it probably exaggerates differences between layers. The slab's free faces can set its gap. The melt's height is fixed by an assumed volume for each oxide, which the added thickness mostly repeats.", "note": "This is one small glass. Its step scatters from glass to glass by 0.6 to 1.2 V, depending on the layer, so only the mean of many is a prediction. A state's shares are as the DFT code divides it among the atoms, and another division would give other shares.", "zero_of_the_shifts": "The blank only adds HfO₂ to HfO₂, which should shift nothing, yet its vacuum step lies 0.26 ± 0.05 V from that of the stack with no layer, for an unknown cause. So the zero of these shifts is unsure by about that much, and those from the blank were mostly more negative than the measured ones.", "threshold_shift_of_all_cells_V": {"mean": -0.511, "standard_error": 0.065, "cells": 123, "mean_from_the_stack_with_no_layer": -0.237}, "r2SCAN": {"vacuum_step_hafnia_less_silica_eV": -0.661, "slab_gap_eV": 3.907, "highest_filled_state_shares": {"O": 0.95, "Si": 0.02, "Hf": 0.01, "La": 0.03, "Sn": 0.0}, "lowest_empty_state_shares": {"O": 0.59, "Si": 0.04, "Hf": 0.08, "La": 0.06, "Sn": 0.24}, "threshold_shift_V": -0.957, "largest_force_left_eV_per_angstrom": 0.11, "dopants": {"La": {"effective_coordination_number": 5.37, "oxygen_bond_angstrom": 2.414, "share_of_its_oxygens_on_Si": 0.59, "share_of_its_oxygens_on_Hf": 0.48}, "Sn": {"effective_coordination_number": 4.95, "oxygen_bond_angstrom": 2.008, "share_of_its_oxygens_on_Si": 0.6, "share_of_its_oxygens_on_Hf": 0.3}}, "Si_O_Si_bridges": 39, "oxygens_on_one_Si": 18, "O_O_bonds": 0}, "structure_from_the_learned_potentials": {"cell_angstrom": [10.5, 10.5, 29.0], "elements": "O O O O Si O Si O O O O O Si O O Si Si Si O Si Si O O O Si O Si O O Si O O O Si O O O O O Si Si O O Si O O O O O Si Si O O O O O O Si Si O Si O O O Si Si O O Si O O Si O O Hf Hf O O O O O O O O O Hf Hf O Hf O Hf Hf Hf Hf O O Hf O Hf O O O O O O O O Hf Hf O Hf Hf Hf O O O Hf O O O O O O Hf O Hf O O O O O O Hf Hf O O O Hf O O O O Hf Hf O O La O La O O O O O O O La O La O La O La Sn Sn", "tags": "101100001101111010111001000011101101111100010001011101000000111001010010112112121122211212111222212212111212222211222221211211111212212111122212111111111111111111111", "positions_angstrom": [[0.73, 0.557, 11.451], [8.443, 6.073, 7.717], [7.784, 5.834, 15.168], [2.754, 1.356, 12.888], [9.724, 2.888, 8.198], [2.887, 0.908, 7.902], [4.263, 3.494, 6.87], [10.034, 6.24, 5.707], [0.759, 8.936, 10.055], [9.251, 1.607, 13.289], [4.219, 4.968, 6.203], [9.363, 6.255, 10.422], [3.417, 1.824, 9.177], [2.479, 6.562, 10.646], [10.242, 3.1, 17.804], [7.697, 0.242, 5.728], [10.223, 2.814, 13.565], [8.454, 5.959, 6.084], [6.233, 0.448, 11.984], [3.116, 7.865, 11.576], [4.968, 5.766, 12.047], [3.634, 6.554, 8.065], [2.22, 6.694, 5.901], [0.81, 3.035, 12.29], [1.938, 1.7, 6.816], [7.77, 4.581, 5.493], [6.352, 8.117, 5.987], [4.83, 7.526, 5.843], [4.342, 4.366, 12.443], [5.982, 0.626, 10.401], [6.516, 2.069, 9.903], [3.028, 2.708, 6.114], [8.91, 8.841, 8.892], [8.827, 5.434, 9.163], [8.655, 2.882, 7.011], [9.029, 2.26, 9.59], [6.397, 6.038, 12.789], [4.992, 5.94, 10.383], [2.338, 2.298, 10.31], [7.723, 3.053, 10.314], [7.491, 9.409, 8.371], [9.236, 10.458, 5.284], [0.541, 7.594, 7.802], [0.614, 9.464, 11.601], [6.641, 9.567, 5.255], [3.904, 3.24, 8.463], [10.012, 4.357, 8.833], [6.642, 9.874, 9.648], [6.643, 8.289, 7.57], [3.845, 6.793, 9.626], [6.246, 3.452, 16.241], [4.13, 7.138, 12.614], [7.672, 0.173, 7.362], [2.045, 8.849, 12.24], [0.144, 10.117, 7.569], [0.609, 8.67, 5.4], [5.844, 3.1, 6.699], [0.024, 8.908, 8.65], [0.727, 7.261, 6.201], [7.322, 1.73, 5.176], [1.756, 6.479, 15.287], [4.745, 0.565, 14.741], [3.948, 8.342, 10.224], [1.306, 0.767, 5.644], [0.179, 10.134, 5.939], [1.734, 1.775, 11.736], [0.671, 2.4, 7.617], [3.15, 5.856, 15.99], [3.73, 6.478, 6.468], [7.495, 7.1, 5.441], [4.402, 0.855, 10.031], [7.357, 3.101, 6.082], [4.958, 0.101, 18.213], [2.159, 9.003, 19.888], [7.413, 7.124, 23.396], [3.826, 5.411, 17.909], [2.744, 2.265, 16.519], [8.561, 1.875, 23.824], [4.346, 9.01, 16.397], [8.887, 3.626, 22.011], [5.504, 4.851, 16.617], [10.025, 0.127, 18.089], [3.311, 5.371, 23.822], [0.913, 3.622, 21.818], [0.874, 8.874, 23.777], [1.02, 0.179, 19.556], [5.978, 0.019, 16.223], [8.562, 8.873, 23.824], [6.196, 3.661, 19.745], [6.162, 3.627, 21.812], [6.341, 0.134, 19.723], [3.745, 1.778, 18.227], [0.952, 7.263, 19.684], [7.414, 3.625, 23.398], [3.317, 8.878, 23.821], [6.121, 8.876, 23.766], [4.753, 8.877, 22.291], [7.418, 1.994, 19.267], [10.005, 8.875, 22.302], [3.316, 1.875, 23.82], [7.497, 8.824, 20.034], [3.632, 3.625, 22.003], [1.698, 8.074, 15.531], [10.183, 8.948, 20.174], [2.611, 6.936, 18.612], [3.637, 7.125, 22.011], [5.513, 2.098, 16.768], [4.752, 1.877, 22.291], [7.416, 0.123, 23.398], [0.872, 1.876, 23.779], [10.004, 1.876, 22.303], [2.166, 3.623, 23.401], [8.581, 1.608, 17.562], [10.226, 1.831, 20.214], [8.886, 7.128, 22.006], [6.116, 5.376, 23.768], [2.166, 7.125, 23.402], [6.163, 7.123, 21.81], [0.915, 7.128, 21.817], [5.037, 7.106, 18.051], [3.636, 0.128, 22.004], [4.535, 3.615, 18.596], [7.424, 5.23, 19.369], [2.171, 0.124, 23.403], [7.446, 10.32, 17.958], [6.388, 7.033, 19.601], [9.573, 4.332, 13.49], [2.193, 1.924, 19.558], [5.024, 1.76, 20.193], [0.869, 5.379, 23.77], [10.218, 7.42, 18.13], [8.559, 5.378, 23.821], [4.75, 5.374, 22.293], [3.672, 8.779, 18.464], [6.12, 1.878, 23.765], [4.961, 8.856, 20.084], [2.038, 4.34, 18.261], [0.778, 3.472, 19.678], [2.436, 10.435, 17.858], [8.889, 0.125, 22.012], [0.915, 0.124, 21.822], [6.164, 0.124, 21.811], [8.856, 8.891, 18.553], [10.0, 5.378, 22.297], [6.41, 3.369, 14.592], [7.874, 0.969, 15.793], [8.104, 10.234, 13.499], [0.615, 5.458, 16.052], [8.887, 5.568, 17.284], [7.553, 4.476, 9.55], [7.578, 7.443, 17.819], [7.517, 3.349, 11.911], [1.547, 6.118, 13.708], [0.053, 5.367, 20.098], [7.716, 3.461, 16.957], [0.49, 2.57, 14.959], [2.594, 10.215, 15.351], [4.985, 5.478, 20.164], [5.76, 7.088, 15.561], [6.847, 9.055, 15.11], [0.575, 5.513, 11.812], [9.866, 9.024, 12.458], [4.903, 2.168, 13.058], [7.599, 4.644, 13.551], [1.269, 3.586, 16.487]]}, "structure_after_r2SCAN": {"cell_angstrom": [10.5, 10.5, 29.0], "elements": "O O O O Si O Si O O O O O Si O O Si Si Si O Si Si O O O Si O Si O O Si O O O Si O O O O O Si Si O O Si O O O O O Si Si O O O O O O Si Si O Si O O O Si Si O O Si O O Si O O Hf Hf O O O O O O O O O Hf Hf O Hf O Hf Hf Hf Hf O O Hf O Hf O O O O O O O O Hf Hf O Hf Hf Hf O O O Hf O O O O O O Hf O Hf O O O O O O Hf Hf O O O Hf O O O O Hf Hf O O La O La O O O O O O O La O La O La O La Sn Sn", "tags": "101100001101111010111001000011101101111100010001011101000000111001010010112112121122211212111222212212111212222211222221211211111212212111122212111111111111111111111", "positions_angstrom": [[0.709, 0.54, 11.239], [8.443, 6.073, 7.717], [7.78, 5.789, 14.928], [2.652, 1.328, 12.787], [9.724, 2.888, 8.198], [2.887, 0.908, 7.902], [4.263, 3.494, 6.87], [10.034, 6.24, 5.707], [0.802, 8.85, 10.027], [9.172, 1.613, 12.923], [4.219, 4.968, 6.203], [9.226, 6.226, 10.41], [3.414, 1.831, 9.156], [2.512, 6.623, 10.604], [10.215, 3.076, 17.434], [7.697, 0.242, 5.728], [10.132, 2.784, 13.322], [8.454, 5.959, 6.084], [6.235, 0.487, 11.892], [3.138, 7.904, 11.556], [4.961, 5.793, 11.938], [3.634, 6.554, 8.065], [2.22, 6.694, 5.901], [0.77, 3.029, 12.115], [1.938, 1.7, 6.816], [7.77, 4.581, 5.493], [6.352, 8.117, 5.987], [4.83, 7.526, 5.843], [4.275, 4.425, 12.323], [5.961, 0.603, 10.324], [6.525, 1.976, 9.693], [3.028, 2.708, 6.114], [8.912, 8.871, 8.92], [8.77, 5.395, 9.138], [8.655, 2.882, 7.011], [9.042, 2.237, 9.568], [6.406, 6.044, 12.622], [5.022, 5.989, 10.292], [2.328, 2.341, 10.242], [7.67, 2.993, 10.187], [7.491, 9.409, 8.371], [9.236, 10.458, 5.284], [0.541, 7.594, 7.802], [0.673, 9.462, 11.537], [6.641, 9.567, 5.255], [3.904, 3.24, 8.463], [10.012, 4.357, 8.833], [6.58, 9.811, 9.618], [6.643, 8.289, 7.57], [3.865, 6.865, 9.596], [6.217, 3.413, 15.962], [4.184, 7.182, 12.563], [7.672, 0.173, 7.362], [2.132, 8.965, 12.205], [0.144, 10.117, 7.569], [0.609, 8.67, 5.4], [5.844, 3.1, 6.699], [0.024, 8.908, 8.65], [0.727, 7.261, 6.201], [7.322, 1.73, 5.176], [1.764, 6.481, 14.983], [4.693, 0.565, 14.465], [3.971, 8.401, 10.201], [1.306, 0.767, 5.644], [0.179, 10.134, 5.939], [1.675, 1.761, 11.613], [0.671, 2.4, 7.617], [3.166, 5.874, 15.65], [3.73, 6.478, 6.468], [7.495, 7.1, 5.441], [4.371, 0.874, 10.044], [7.357, 3.101, 6.082], [4.917, 0.027, 17.842], [2.12, 8.972, 19.48], [7.382, 7.085, 22.982], [3.815, 5.368, 17.601], [2.751, 2.283, 16.135], [8.53, 1.835, 23.409], [4.303, 8.967, 16.014], [8.856, 3.586, 21.596], [5.461, 4.799, 16.317], [10.005, 0.086, 17.67], [3.28, 5.331, 23.407], [0.883, 3.582, 21.404], [0.844, 8.834, 23.362], [0.99, 0.147, 19.141], [5.921, -0.034, 15.9], [8.532, 8.833, 23.41], [6.183, 3.606, 19.338], [6.131, 3.587, 21.397], [6.314, 0.087, 19.334], [3.721, 1.728, 17.859], [0.917, 7.227, 19.278], [7.383, 3.585, 22.983], [3.286, 8.838, 23.406], [6.09, 8.836, 23.351], [4.722, 8.837, 21.876], [7.398, 1.935, 18.919], [9.974, 8.835, 21.887], [3.285, 1.835, 23.406], [7.478, 8.799, 19.658], [3.602, 3.585, 21.589], [1.623, 8.059, 15.277], [10.15, 8.916, 19.765], [2.586, 6.889, 18.263], [3.606, 7.086, 21.596], [5.511, 2.051, 16.491], [4.722, 1.837, 21.876], [7.386, 0.084, 22.983], [0.841, 1.836, 23.364], [9.973, 1.836, 21.888], [2.135, 3.584, 22.986], [8.563, 1.572, 17.2], [10.183, 1.79, 19.795], [8.855, 7.088, 21.591], [6.085, 5.336, 23.354], [2.135, 7.085, 22.987], [6.132, 7.084, 21.395], [0.884, 7.088, 21.403], [5.006, 7.092, 17.668], [3.605, 0.088, 21.59], [4.47, 3.563, 18.27], [7.386, 5.195, 19.021], [2.14, 0.085, 22.988], [7.421, 10.291, 17.582], [6.363, 7.011, 19.212], [9.531, 4.312, 13.239], [2.154, 1.894, 19.17], [4.989, 1.703, 19.786], [0.838, 5.339, 23.355], [10.215, 7.418, 17.711], [8.528, 5.338, 23.406], [4.719, 5.335, 21.878], [3.632, 8.73, 18.076], [6.089, 1.838, 23.35], [4.929, 8.806, 19.69], [2.001, 4.323, 17.894], [0.745, 3.432, 19.287], [2.405, 10.429, 17.476], [8.858, 0.085, 21.597], [0.884, 0.084, 21.407], [6.133, 0.084, 21.397], [8.829, 8.858, 18.159], [9.969, 5.338, 21.882], [6.382, 3.331, 14.328], [7.844, 0.938, 15.436], [8.109, 10.184, 13.286], [0.625, 5.414, 15.665], [8.902, 5.525, 16.983], [7.508, 4.393, 9.386], [7.559, 7.396, 17.474], [7.37, 3.337, 11.741], [1.593, 6.197, 13.381], [-0.002, 5.338, 19.678], [7.681, 3.426, 16.673], [0.352, 2.48, 14.725], [2.528, 10.184, 14.987], [4.932, 5.455, 19.739], [5.692, 7.043, 15.228], [6.799, 9.01, 14.808], [0.566, 5.474, 11.586], [9.962, 9.0, 12.418], [4.817, 2.202, 12.863], [7.577, 4.621, 13.337], [1.252, 3.557, 16.135]]}, "run_times": ["melt and quench of 2 cells with the learned potential PET-MAD, 64 runs (165 atoms): 2,073 to 5,273 s each on 4 vCPUs (AMD EPYC, Intel Xeon).", "r²SCAN relaxation, 128 runs (165 atoms): 131 to 2,076 s each on 16 vCPUs (AMD EPYC, Intel Xeon).", "HSE06 single point, 4 runs (165 atoms): 405 to 463 s each on 16 vCPUs (AMD EPYC)."]}